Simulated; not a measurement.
{"formula": "KFeVS3", "space_group": "P2_1/m", "property": "magnetic ordering temperature, exchange couplings and magnons", "method": {"name": "r²SCAN linear response, with a classical Monte Carlo", "program": "The DFT code and UppASD 6.0.2"}, "notes": ["The spins are turned slightly, with all the electrons free to relax, and the energy is mapped on E = −Σ J e·e over pairs of unit vectors, so a positive J favours parallel spins.", "The Curie–Weiss temperature is much rougher than an ordering temperature, and can have the wrong sign where couplings compete.", "A coupling's neighbours are the number of such pairs that an atom of its first site has, on average.", "An element's sites are numbered as they come in the structure.", "The remaining notes are on the crystal's structure and ground state.", "r²SCAN's large moments can open a gap in a chalcogenide or pnictide of Fe, Co or Ni that is really a metal, as FeSe is, though a real gap may also be over twice as wide.", "r²SCAN can choose the wrong magnetic order, or give one to a crystal that really has none."], "caution": "Some of these results are doubtful; see the notes after them.", "values": {"neel_temperature_K": 175, "mean_field_temperature_K": 1180, "curie_weiss_temperature_K": -1470, "model_keeps_the_order": true, "magnon_bandwidth_meV": 349, "fastest_magnon_speed_km_per_s": 52, "mean_spins_with_what_they_induce_μB": {"Fe": 3.57, "V": 1.91}, "chief_couplings": [{"pair": "Fe–V", "distance_Å": 2.76, "neighbours": 2, "spins": "opposed", "J_meV": -117.9}, {"pair": "Fe–V", "distance_Å": 5.58, "neighbours": 2, "spins": "parallel", "J_meV": -3.6}, {"pair": "Fe–Fe", "distance_Å": 2.84, "neighbours": 2, "spins": "opposed", "J_meV": -83.5}, {"pair": "Fe–Fe", "distance_Å": 3.66, "neighbours": 2, "spins": "parallel", "J_meV": -36.6}, {"pair": "Fe–Fe", "distance_Å": 7.94, "neighbours": 2, "spins": "parallel", "J_meV": -0.44}, {"pair": "V–V", "distance_Å": 3.66, "neighbours": 2, "spins": "parallel", "J_meV": 22.3}, {"pair": "V–V", "distance_Å": 3.69, "neighbours": 2, "spins": "parallel", "J_meV": 4.5}]}, "structure": {"cell": {"a": 8.118, "b": 3.656, "c": 9.425, "beta": 116.68}, "sites": [["K", "2e", 0.0034, 0.25, 0.2437], ["Fe", "2e", 0.531, 0.25, 0.6247], ["V", "2e", 0.4656, 0.25, 0.1547], ["S", "2e", 0.3414, 0.25, 0.864], ["S", "2e", 0.6678, 0.25, 0.453], ["S", "2e", 0.7499, 0.25, 0.8694]], "relaxed_in": "r²SCAN", "starting_structure": "a calculated one from the Open Quantum Materials Database"}, "ground_state": {"method": "r²SCAN", "program": "dft", "energy_above_hull_meV_per_atom": 18, "magnetic_order": "antiferromagnetic"}, "notes_on_the_results": {"notes": ["In this calculation it is an insulator, with a gap of 0.36 eV. That is judged on a k-mesh, between whose points so narrow a gap may close. The moment on S3 (0.13 μB) counts as induced, and not as a spin. Induced moments are by Hirshfeld's partitioning.", "All of one atom's couplings add up to: Fe +322, V +285 meV. In such a sum each counts as positive where it favours this order. The model fades them out between 7 and 14 Å, and each sum is of the faded ones, though the chief couplings are given whole. In the model, parallel spins lie 321 meV per spin above this order, with the structure held.", "This order isn't quite stable in the model, but cooling it in UppASD finds nothing that is lower by a thousandth of its energy.", "In one direction its order has next to no stiffness, since its layers or chains are hardly coupled or since couplings cancel, and a lone layer or chain of such spins never quite orders. So the Monte Carlo's figure is only an estimate: the temperature at which the order spreads across the finite sample that was simulated, or across one of its layers. Whether and where the real crystal orders would depend on its anisotropy and on quantum fluctuations, which are left out.", "The magnons are from linear spin-wave theory without anisotropy. The long waves' speed in the slowest direction couldn't be settled.", "The response is on a k-mesh of 56 points, with a smearing of 0.05 eV.", "With the same couplings, quantum spins that all had one S would have mean-field and Curie–Weiss temperatures (S + 1)/S times as large as these classical ones. But the model's moments differ in size, and if the real spins do too, no such factor holds.", "For Cr, Mn, Fe and Ni, r²SCAN's couplings are usually too strong (judging by Alaei et al., arXiv:2504.15764). Classical spins order too low, which partly hides that in the temperature."]}, "run_times": {"this_property": ["r²SCAN single point (24 atoms, 36 k-points, spin-polarised, light settings): 16 s on 16 vCPUs (Intel Xeon).", "r²SCAN single point with exchange couplings (24 atoms, 56 k-points, spin-polarised): 6.9 min on 16 vCPUs (Intel Xeon).", "UppASD, classical Heisenberg Monte Carlo temperature scan with the model's ground state and spin waves (8 spins and 680 couplings per cell, supercells of some thousands of spins): 5.5 min on 2 vCPUs (AMD EPYC).", "UppASD, classical Heisenberg Monte Carlo temperature scan with the model's ground state and spin waves, repeated with runs 16 times as long (8 spins and 680 couplings per cell, supercells of some thousands of spins): 30 min on 4 vCPUs (AMD EPYC).", "Together these used 4.1 vCPU-hours."]}}